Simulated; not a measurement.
{"step": "SiHCl3* → SiHCl2* + Cl*", "covered_by": "PF3*, 5 in the cell, or 4.0 a nm²", "face": "tetragonal MoSi₂(112)", "about": "Part of a network of reactions for the thermal atomic layer deposition of MoSi2 on itself. The slab was cut from the crystal at rev-vdW-DF2's lattice (a = 3.215, c = 7.867 Å), and is 8.3 Å thick, with its lowest 57% of atoms held and Si outermost. In rev-vdW-DF2 it had the lowest surface energy of 19 endings of 9 low-index faces that aren't polar, each in its smallest cell, at chemical potentials midway between those of the film's equilibria with its two neighbouring solids. In rev-vdW-DF2's tests of this slab with Cl, CO and an adatom, a finer k-mesh than the energies' moved an energy of adsorption by up to 0.02 eV (1.8%), a wider cell (where the site was the same) by 0.03 eV (2.3%), and more held layers by 0.09 eV (7.4%), where the percentages are of those energies' mean size. Its outer atoms shift off their symmetric places, in patterns that lie within 0.02 eV a cell of one another. The film is taken to be this form of the crystal, though it may grow in another, or be amorphous.", "method": "Plane-wave PAW DFT in our DFT code. rev-vdW-DF2 made the structures and vibrations, from starts that learned potentials proposed, and r²SCAN+rVV10, optB88-vdW and RPBE are single points on those structures. optB88-vdW is close kin to rev-vdW-DF2, so their agreement shows little. RPBE has no dispersion, so it binds large fragments too weakly, to the slab and to each other. A star marks what is adsorbed. Energies are electronic, with no zero-point energy unless they say so. PET-MAD ran with D3 dispersion. The slab is Mo24Si60, with its lowest 48 atoms held, in a cell of 1.24 nm² by 27.5 Å, with a dipole correction. Its k-mesh is 2×2 shifted for structures and 3×3 for energies, which are extrapolated from a Gaussian smearing of 0.2 eV. Each energy had a search for lower electronic states. rev-vdW-DF2's also tested for a magnet, and the other methods have spin only where it found one. In a bond or a structure the slab's atoms are marked (s) and the layer's (l), and z is from the slab's highest atom under the layer alone. Atoms count as bonded within 1.22 times the sum of their covalent radii plus 0.1 Å, and hollows of different stacking aren't told apart. Wavenumbers are with the slab held still, so by the reduced mass the stretch of a bond to one of its atoms is too low, by up to about half where that atom is much the lighter. The layer is held still too, so the stretch of a heavy atom's bond to one of its light atoms can be several times too low. The layer's copies are spectators, and whatever the equation names is added to them. Every structure has that same count, which stay whole on the slab but are arranged anew, and its energy is taken against the layer alone, as its own search arranged it, which needn't be the lowest way. What is added can squeeze the spectators into the rest of a small cell, which can cost more than on a wide face at this coverage. Only a metal atom that is added, bare or in a complex, may bond to spectators, and not if one of its ligands is their like. Any other bond to one counts as another species, and so as another step. Whether such a layer would form, or last at a process's temperature, isn't tested here. Each reactant and product is at its lowest found, in a cell of its own with the whole layer. But SiHCl3* was sought by landing the free molecule, so a lower form may lie behind a barrier. A path may pass through such a form, and the values still count from the given one.", "the_layer_alone_in_rev-vdW-DF2": {"copies_by_their_bonds": {"P to 1 Si": 3, "P to 1 Mo and 1 Si": 2}}, "search": "The learned potential PET-MAD began 18 scans and 40 guesses with the bonds half made, tried tops in 96 further arrangements of the spectators, and refined the lowest. DFT tried 3 of its lowest paths, and a lower one may exist. Moves between sites, of the spectators too, are taken to be faster than the step.", "known_errors": ["Against 15 barriers of small molecules on Ru, Rh, Ir and NiAl, derived from measurements (three are those of functionals that match molecular beams, one of them RPBE), the mean absolute error was 0.41 eV (46% of the mean size) in rev-vdW-DF2, 0.50 (55%) in r²SCAN+rVV10, 0.35 (39%) in optB88-vdW and 0.16 (18%) in RPBE. On average rev-vdW-DF2 put the 7 from the gas 0.56 eV (77%) too low, the 5 splittings on the surface 0.29 eV (31%) too low and the 3 recombinations 0.28 eV (22%) too high. In rev-vdW-DF2, 29 differences between them of over 0.2 eV (0.87 on average) were 58% off, and 86% had the right sign. So rev-vdW-DF2 missed our pass mark (0.2 eV and 25%, with differences under 50% off and 85% right in sign). RPBE met it. Trends between faces are barely tested. No measured case had a halogen, a precursor or a large ligand, or was on Mo or a silicide.", "That check is of clean faces. Among spectators only two values were checked, water's binding among O on Ru and CO's barrier to burning among O on Rh (with 0.44 of a layer, against the measured 0.5), and the mean absolute error was 0.18 eV (20% of the mean size) in rev-vdW-DF2, 0.33 (37%) in r²SCAN+rVV10, 0.18 (21%) in optB88-vdW and 0.27 (30%) in RPBE. These are too few for a pass.", "A lower arrangement may exist. A fragment that is no step's reactant has seldom had such a start.", "Of 161 random states and tops on covered faces, a search twice as long from another seed found one lower by over 0.1 eV for 29 (18%), by 1.12 eV at most, and only a higher one for 25. It found one for 1 of the 2 that had none.", "In 14 random cases with no spin in the narrower cells, VASP's r²SCAN+rVV10 gave the saddles' heights over their two ends within 0.008 eV of this program's on average (1.0% of their mean size), and 0.04 eV at worst."], "outcome": "On the lowest proposed path DFT couldn't converge this step's saddle, so the barrier is only an estimate, which may be too high or too low. The top is no stationary point: DFT relaxed it with its reacting coordinates held where PET-MAD's path was highest, and with springs on any other bond within the adsorbate that was about to part. ", "top_above_the_reactants_eV": {"clean": {"rev-vdW-DF2": 0.56, "r²SCAN+rVV10": 0.69, "optB88-vdW": 0.65, "RPBE": 0.81}}, "top_above_the_free_molecule_eV": {"clean": {"rev-vdW-DF2": 0.17, "r²SCAN+rVV10": 0.28, "optB88-vdW": 0.15, "RPBE": 1.04}}, "top_above_the_products_eV": {"clean": {"rev-vdW-DF2": 1.86, "r²SCAN+rVV10": 2.09, "optB88-vdW": 1.94, "RPBE": 2.06}}, "reaction_energy_eV": {"covered": {"r²SCAN+rVV10": -1.28, "optB88-vdW": -1.18, "RPBE": -0.91, "signs": "agree"}, "clean": {"rev-vdW-DF2": -1.3, "r²SCAN+rVV10": -1.4, "optB88-vdW": -1.29, "RPBE": -1.25}}, "in_rev-vdW-DF2": {"apart": {"SiHCl3*": "it lies clear of the slab", "Cl*": "Cl to 1 Si", "SiHCl2*": "Si to 1 Si"}, "at_the_top": {"bonds_to_the_slab_Å": {"Si2–Si(s)": [2.51]}, "own_bonds_Å": {"Cl1–Si2": 2.08, "Si2–H3": 1.54, "Si2–Cl4": 2.2, "Si2–Cl5": 2.15}, "bader_charge_e": -0.38, "bader_charges_e": {"Cl1": -0.72, "Si2": 2.36, "H3": -0.61, "Cl4": -0.71, "Cl5": -0.7}, "work_function_eV": {"the_layer_alone": 4.44, "with_it": 5.08}, "to_the_nearest_spectators_Å": ["Cl4–F(l) 2.99", "Cl5–F(l) 3.00", "Cl1–F(l) 3.17"], "structure_Å": "Cl1 0.00 0.00 3.71; Si2 0.60 1.26 2.17; H3 1.84 0.62 1.53; Cl4 -0.97 2.81 2.10; Cl5 1.89 2.66 3.17; Si(s) -0.30 0.39 0.00; F(l) -2.63 0.32 2.08; F(l) 4.38 3.80 1.94; F(l) 1.05 -2.84 2.78"}}, "notes": ["The two faces' tops are bound in unlike ways, so their difference includes a change of path.", "In RPBE the reactant lies above the free molecule at this structure, so barriers and rates from that state mean little there."], "doubts": ["The barrier to getting through the layer from the gas has no estimate here, and may be what limits this step.", "Some of these results are doubtful; see the notes after them."], "notes_on_the_results": {"doubts": ["In rev-vdW-DF2 1 of 6 starts of SiHCl3* didn't stay as they were. The lowest of those bonded to a spectator, or changed or pushed off one, 0.08 eV above the given state.", "Cl*, with the layer, moves an atom of the slab by about 1.34 Å, so it doesn't simply lie on the face as that was cut.", "In rev-vdW-DF2 3 of 5 starts of Cl* didn't stay as they were. The lowest of those bonded to a spectator, or changed or pushed off one, 0.13 eV above the given state.", "In rev-vdW-DF2 3 of 4 starts of SiHCl2* didn't stay as they were. The lowest of those moved an atom of the surface by 2.4 Å, 0.88 eV below the given state, which may be short-lived.", "In rev-vdW-DF2 1 of 5 starts of SiHCl2* on the clean face didn't stay as they were. The lowest of those became SiHCl* + Cl*, 0.03 eV below the given state, which may be short-lived."]}, "run_times": ["a search for a fragment's layers with the learned potential PET-MAD (112 atoms): 2,084 s on 16 vCPUs (AMD EPYC).", "anneals by molecular dynamics, and relaxations with a learned potential, and not DFT (104 atoms): 115 s on one shared H100.", "relaxations with a learned potential, and not DFT (104 atoms): 2 s on one shared H100.", "rev-vdW-DF2 relaxation of a slab in our DFT code, 5 runs (104 atoms): 227 to 426 s each on 16 vCPUs (AMD EPYC, Intel Xeon).", "rev-vdW-DF2 single point on a slab in our DFT code, with a search for lower electronic states, 4 runs (104 to 109 atoms): 51 to 736 s each on 16 vCPUs (AMD EPYC, Intel Xeon).", "a search for a fragment's poses with the learned potential PET-MAD (89 atoms): 430 s on 16 vCPUs (AMD EPYC).", "a search for a step's saddles with the learned potential PET-MAD, 2 runs (89 to 109 atoms): 1,259 to 2,620 s each on 16 vCPUs (AMD EPYC).", "a search for a fragment's poses among spectators with the learned potential PET-MAD (109 atoms): 647 s on 16 vCPUs (AMD EPYC).", "rev-vdW-DF2 search for a saddle and its ends in our DFT code, with the learned potential PET-MAD choosing the steps (109 atoms): 12,381 s on 16 vCPUs (Intel Xeon).", "r²SCAN+rVV10 single point on a slab in our DFT code, with a search for lower electronic states, 2 runs (104 to 109 atoms): 345 to 481 s each on 16 vCPUs (Intel Xeon).", "optB88-vdW single point on a slab in our DFT code, with a search for lower electronic states, 2 runs (104 to 109 atoms): 45 to 58 s each on 16 vCPUs (AMD EPYC).", "RPBE single point on a slab in our DFT code, with a search for lower electronic states, 2 runs (104 to 109 atoms): 65 to 113 s each on 16 vCPUs (Intel Xeon).", "rev-vdW-DF2 force constants of an adsorbate by finite differences in our DFT code (109 atoms): 933 s on 16 vCPUs (Intel Xeon)."]}